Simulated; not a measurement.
{"material": "amorphous Be₀.₆Zr₀.₄O₁.₄ on GaN", "family": "amorphous insulators on GaN and silicon carbide", "design": {"channel": "GaN", "host": "Be", "guest": "Zr", "share": 0.4, "nitrogen": 0}, "what": "one periodic stack of amorphous Be₀.₆Zr₀.₄O₁.₄ and GaN(0001), with two interfaces", "formula": "Be32Ga120Zr21H18N120O83", "method": "Quenched from the melt with the learned potential PET-MAD, and partly relaxed in r²SCAN with the channel's inner planes held. The barriers use this stack's line-up, HSE06 edges for the channel, and dielectric-dependent PBE0 edges for the vibrating glass. The channel is two mirrored halves, whose backs are capped with hydrogen and face each other across a gap.", "check_against_measurements": {"summary": "Barriers for holes were compared with 18 photoemission values from three groups, mostly of simple oxides on GaN. A change of insulator within one group's values was 0.63 eV off, against 1.03 eV for predicting no change, but among the metal oxides alone it was hardly better than predicting no change. Barriers for electrons failed the same check (1.6 eV off, no better than no change), and oxynitrides, the interface's own dipole and the other properties are unchecked.", "properties": {"barrier for holes": {"bar": "missed, with an error in a change of 0.63 eV, where 0.5 was allowed and predicting no change gives 1.03", "least_change_taken_as_resolved": "0.65 eV"}}, "failed": {"barrier for electrons": "an error in a change of 1.63 eV, against a bar of 0.50 and 1.60 for predicting no change"}}, "known_limit": "Against 12 measured cases on GaN and SiC, ten of this method's conduction edges were within about 0.8 eV, as often high as low. MgO's was about 3 eV too low, and that of an oxide of Al and Ti 1.5 eV too high. So a change in the barrier for electrons between insulators was no better than predicting none.", "caveats": ["By our own rule, a cell is partly crystallised if its cations' strongest Bragg peak is over half a perfect crystal's. Glassy ones have 0.15 to 0.4 of it, and some lie between.", "The hybrid's gaps of these glasses can miss those of real films by about 2 eV either way. Silica's is 9.9 eV against a measured 8.9 (Afanas'ev and Stesmans, 2000), and MgO's barriers on GaN are 2.3 eV for holes and 0.1 for electrons, against a measured 1.2 and 2.8 (Supardan and colleagues, 2019)."], "quench_ps": 14.4, "partly_crystallised": false, "strongest_bragg_peak_of_the_cations": 0.244, "barriers_ev": {"electrons": 1.752, "holes": 1.542}, "r2scan_gap_at_one_k_point_ev": 2.346, "largest_force_left_ev_angstrom": 0.652, "structure_from_learned_potential": {"lattice_angstrom": [[9.567, 5.524, 0.0], [-9.567, 5.524, 0.0], [0.0, 0.0, 44.845]], "sites_fractional": [["Ga", 0.0112, 0.5065, 0.6281], ["Ga", 0.1686, 0.8339, 0.6268], ["Ga", 0.0007, 0.9965, 0.6254], ["Ga", 0.1719, 0.3371, 0.629], ["Ga", 0.3437, 0.6728, 0.626], ["Ga", 0.3303, 0.1645, 0.6207], ["Ga", 0.5028, 0.4967, 0.6252], ["Ga", 0.6668, 0.8262, 0.6224], ["Ga", 0.4924, 0.9891, 0.6233], ["Ga", 0.6611, 0.3252, 0.6272], ["Ga", 0.8315, 0.6625, 0.6258], ["Ga", 0.8288, 0.1541, 0.6312], ["N", 0.1738, 0.67, 0.6114], ["N", 0.3294, 0.9973, 0.6092], ["N", 0.1619, 0.169, 0.6113], ["N", 0.3353, 0.4991, 0.612], ["N", 0.5041, 0.8304, 0.6086], ["N", 0.5018, 0.3316, 0.6102], ["N", 0.6686, 0.6605, 0.6095], ["N", 0.8351, 0.9981, 0.6118], ["N", 0.666, 0.1603, 0.6141], ["N", 0.8354, 0.4939, 0.6141], ["N", 0.9991, 0.8288, 0.6117], ["N", 0.9973, 0.3289, 0.6159], ["Ga", 0.168, 0.6676, 0.5682], ["Ga", 0.3322, 0.9986, 0.5667], ["Ga", 0.165, 0.1676, 0.5677], ["Ga", 0.3333, 0.4996, 0.5684], ["Ga", 0.4997, 0.8321, 0.5665], ["Ga", 0.5012, 0.3342, 0.5672], ["Ga", 0.667, 0.6656, 0.567], ["Ga", 0.8338, 0.0007, 0.5682], ["Ga", 0.6673, 0.166, 0.5689], ["Ga", 0.8341, 0.4991, 0.569], ["Ga", 0.0001, 0.8327, 0.5681], ["Ga", 0.9994, 0.3322, 0.5699], ["N", 0.0, 0.5, 0.5535], ["N", 0.1667, 0.8333, 0.5535], ["N", 0.0, 0.0, 0.5535], ["N", 0.1667, 0.3333, 0.5535], ["N", 0.3333, 0.6667, 0.5535], ["N", 0.3333, 0.1667, 0.5535], ["N", 0.5, 0.5, 0.5535], ["N", 0.6667, 0.8333, 0.5535], ["N", 0.5, 0.0, 0.5535], ["N", 0.6667, 0.3333, 0.5535], ["N", 0.8333, 0.6667, 0.5535], ["N", 0.8333, 0.1667, 0.5535], ["Ga", 0.0, 0.5, 0.5098], ["Ga", 0.1667, 0.8333, 0.5098], ["Ga", 0.0, 0.0, 0.5098], ["Ga", 0.1667, 0.3333, 0.5098], ["Ga", 0.3333, 0.6667, 0.5098], ["Ga", 0.3333, 0.1667, 0.5098], ["Ga", 0.5, 0.5, 0.5098], ["Ga", 0.6667, 0.8333, 0.5098], ["Ga", 0.5, 0.0, 0.5098], ["Ga", 0.6667, 0.3333, 0.5098], ["Ga", 0.8333, 0.6667, 0.5098], ["Ga", 0.8333, 0.1667, 0.5098], ["N", 0.1667, 0.6667, 0.4955], ["N", 0.3333, 1.0, 0.4955], ["N", 0.1667, 0.1667, 0.4955], ["N", 0.3333, 0.5, 0.4955], ["N", 0.5, 0.8333, 0.4955], ["N", 0.5, 0.3333, 0.4955], ["N", 0.6667, 0.6667, 0.4955], ["N", 0.8333, 1.0, 0.4955], ["N", 0.6667, 0.1667, 0.4955], ["N", 0.8333, 0.5, 0.4955], ["N", 0.0, 0.8333, 0.4955], ["N", 1.0, 0.3333, 0.4955], ["Ga", 0.1667, 0.6667, 0.4519], ["Ga", 0.3333, 1.0, 0.4519], ["Ga", 0.1667, 0.1667, 0.4519], ["Ga", 0.3333, 0.5, 0.4519], ["Ga", 0.5, 0.8333, 0.4519], ["Ga", 0.5, 0.3333, 0.4519], ["Ga", 0.6667, 0.6667, 0.4519], ["Ga", 0.8333, 1.0, 0.4519], ["Ga", 0.6667, 0.1667, 0.4519], ["Ga", 0.8333, 0.5, 0.4519], ["Ga", 0.0, 0.8333, 0.4519], ["Ga", 1.0, 0.3333, 0.4519], ["N", 0.0, 0.5, 0.4376], ["N", 0.1667, 0.8333, 0.4376], ["N", 0.0, 0.0, 0.4376], ["N", 0.1667, 0.3333, 0.4376], ["N", 0.3333, 0.6667, 0.4376], ["N", 0.3333, 0.1667, 0.4376], ["N", 0.5, 0.5, 0.4376], ["N", 0.6667, 0.8333, 0.4376], ["N", 0.5, 0.0, 0.4376], ["N", 0.6667, 0.3333, 0.4376], ["N", 0.8333, 0.6667, 0.4376], ["N", 0.8333, 0.1667, 0.4376], ["Ga", 0.0, 0.5, 0.394], ["Ga", 0.1667, 0.8333, 0.394], ["Ga", 0.0, 0.0, 0.394], ["Ga", 0.1667, 0.3333, 0.394], ["Ga", 0.3333, 0.6667, 0.394], ["Ga", 0.3333, 0.1667, 0.394], ["Ga", 0.5, 0.5, 0.394], ["Ga", 0.6667, 0.8333, 0.394], ["Ga", 0.5, 0.0, 0.394], ["Ga", 0.6667, 0.3333, 0.394], ["Ga", 0.8333, 0.6667, 0.394], ["Ga", 0.8333, 0.1667, 0.394], ["N", 0.1667, 0.6667, 0.3797], ["N", 0.3333, 1.0, 0.3797], ["N", 0.1667, 0.1667, 0.3797], ["N", 0.3333, 0.5, 0.3797], ["N", 0.5, 0.8333, 0.3797], ["N", 0.5, 0.3333, 0.3797], ["N", 0.6667, 0.6667, 0.3797], ["N", 0.8333, 1.0, 0.3797], ["N", 0.6667, 0.1667, 0.3797], ["N", 0.8333, 0.5, 0.3797], ["N", 0.0, 0.8333, 0.3797], ["N", 1.0, 0.3333, 0.3797], ["H", 0.3333, 1.0, 0.357], ["H", 0.1667, 0.1667, 0.357], ["H", 0.3333, 0.5, 0.357], ["H", 0.5, 0.8333, 0.357], ["H", 0.6667, 0.6667, 0.357], ["H", 0.6667, 0.1667, 0.357], ["H", 0.8333, 0.5, 0.357], ["H", 0.0, 0.8333, 0.357], ["H", 1.0, 0.3333, 0.357], ["Ga", 0.9994, 0.5057, 0.9982], ["Ga", 0.165, 0.8393, 0.9995], ["Ga", 0.9957, 0.0031, 0.9988], ["Ga", 0.1685, 0.339, 0.0015], ["Ga", 0.3296, 0.6662, 0.9985], ["Ga", 0.3309, 0.1701, 0.9995], ["Ga", 0.4987, 0.5082, 0.9998], ["Ga", 0.6686, 0.8358, 0.0022], ["Ga", 0.5035, 0.0082, 0.9986], ["Ga", 0.6696, 0.336, 0.9999], ["Ga", 0.8339, 0.6699, 0.0004], ["Ga", 0.8322, 0.1649, 0.0026], ["N", 0.1661, 0.6717, 0.0135], ["N", 0.3344, 0.0043, 0.0134], ["N", 0.1636, 0.1676, 0.0139], ["N", 0.3328, 0.5052, 0.0157], ["N", 0.4973, 0.8364, 0.0124], ["N", 0.5002, 0.3381, 0.0122], ["N", 0.6675, 0.6675, 0.0151], ["N", 0.8344, 0.0006, 0.0164], ["N", 0.6661, 0.1696, 0.0155], ["N", 0.8339, 0.5031, 0.0146], ["N", 0.9997, 0.8392, 0.0139], ["N", 0.9993, 0.3382, 0.0132], ["Ga", 0.1666, 0.6672, 0.0572], ["Ga", 0.3338, 0.0005, 0.0573], ["Ga", 0.1659, 0.1661, 0.0576], ["Ga", 0.3337, 0.5012, 0.0583], ["Ga", 0.499, 0.8337, 0.0571], ["Ga", 0.5003, 0.3343, 0.057], ["Ga", 0.667, 0.6663, 0.0582], ["Ga", 0.8341, 0.9999, 0.0588], ["Ga", 0.666, 0.1668, 0.0583], ["Ga", 0.8338, 0.5004, 0.0577], ["Ga", 0.0001, 0.8344, 0.0575], ["Ga", 0.0001, 0.3348, 0.0575], ["N", 0.0, 0.5, 0.0722], ["N", 0.1667, 0.8333, 0.0722], ["N", 0.0, 0.0, 0.0722], ["N", 0.1667, 0.3333, 0.0722], ["N", 0.3333, 0.6667, 0.0722], ["N", 0.3333, 0.1667, 0.0722], ["N", 0.5, 0.5, 0.0722], ["N", 0.6667, 0.8333, 0.0722], ["N", 0.5, 0.0, 0.0722], ["N", 0.6667, 0.3333, 0.0722], ["N", 0.8333, 0.6667, 0.0722], ["N", 0.8333, 0.1667, 0.0722], ["Ga", 0.0, 0.5, 0.1158], ["Ga", 0.1667, 0.8333, 0.1158], ["Ga", 0.0, 0.0, 0.1158], ["Ga", 0.1667, 0.3333, 0.1158], ["Ga", 0.3333, 0.6667, 0.1158], ["Ga", 0.3333, 0.1667, 0.1158], ["Ga", 0.5, 0.5, 0.1158], ["Ga", 0.6667, 0.8333, 0.1158], ["Ga", 0.5, 0.0, 0.1158], ["Ga", 0.6667, 0.3333, 0.1158], ["Ga", 0.8333, 0.6667, 0.1158], ["Ga", 0.8333, 0.1667, 0.1158], ["N", 0.1667, 0.6667, 0.1301], ["N", 0.3333, 1.0, 0.1301], ["N", 0.1667, 0.1667, 0.1301], ["N", 0.3333, 0.5, 0.1301], ["N", 0.5, 0.8333, 0.1301], ["N", 0.5, 0.3333, 0.1301], ["N", 0.6667, 0.6667, 0.1301], ["N", 0.8333, 1.0, 0.1301], ["N", 0.6667, 0.1667, 0.1301], ["N", 0.8333, 0.5, 0.1301], ["N", 0.0, 0.8333, 0.1301], ["N", 1.0, 0.3333, 0.1301], ["Ga", 0.1667, 0.6667, 0.1737], ["Ga", 0.3333, 1.0, 0.1737], ["Ga", 0.1667, 0.1667, 0.1737], ["Ga", 0.3333, 0.5, 0.1737], ["Ga", 0.5, 0.8333, 0.1737], ["Ga", 0.5, 0.3333, 0.1737], ["Ga", 0.6667, 0.6667, 0.1737], ["Ga", 0.8333, 1.0, 0.1737], ["Ga", 0.6667, 0.1667, 0.1737], ["Ga", 0.8333, 0.5, 0.1737], ["Ga", 0.0, 0.8333, 0.1737], ["Ga", 1.0, 0.3333, 0.1737], ["N", 0.0, 0.5, 0.188], ["N", 0.1667, 0.8333, 0.188], ["N", 0.0, 0.0, 0.188], ["N", 0.1667, 0.3333, 0.188], ["N", 0.3333, 0.6667, 0.188], ["N", 0.3333, 0.1667, 0.188], ["N", 0.5, 0.5, 0.188], ["N", 0.6667, 0.8333, 0.188], ["N", 0.5, 0.0, 0.188], ["N", 0.6667, 0.3333, 0.188], ["N", 0.8333, 0.6667, 0.188], ["N", 0.8333, 0.1667, 0.188], ["Ga", 0.0, 0.5, 0.2317], ["Ga", 0.1667, 0.8333, 0.2317], ["Ga", 0.0, 0.0, 0.2317], ["Ga", 0.1667, 0.3333, 0.2317], ["Ga", 0.3333, 0.6667, 0.2317], ["Ga", 0.3333, 0.1667, 0.2317], ["Ga", 0.5, 0.5, 0.2317], ["Ga", 0.6667, 0.8333, 0.2317], ["Ga", 0.5, 0.0, 0.2317], ["Ga", 0.6667, 0.3333, 0.2317], ["Ga", 0.8333, 0.6667, 0.2317], ["Ga", 0.8333, 0.1667, 0.2317], ["N", 0.1667, 0.6667, 0.2459], ["N", 0.3333, 1.0, 0.2459], ["N", 0.1667, 0.1667, 0.2459], ["N", 0.3333, 0.5, 0.2459], ["N", 0.5, 0.8333, 0.2459], ["N", 0.5, 0.3333, 0.2459], ["N", 0.6667, 0.6667, 0.2459], ["N", 0.8333, 1.0, 0.2459], ["N", 0.6667, 0.1667, 0.2459], ["N", 0.8333, 0.5, 0.2459], ["N", 0.0, 0.8333, 0.2459], ["N", 1.0, 0.3333, 0.2459], ["H", 0.3333, 1.0, 0.2687], ["H", 0.1667, 0.1667, 0.2687], ["H", 0.3333, 0.5, 0.2687], ["H", 0.5, 0.8333, 0.2687], ["H", 0.6667, 0.6667, 0.2687], ["H", 0.6667, 0.1667, 0.2687], ["H", 0.8333, 0.5, 0.2687], ["H", 0.0, 0.8333, 0.2687], ["H", 1.0, 0.3333, 0.2687], ["Zr", 0.8511, 0.1627, 0.8905], ["O", 0.2041, 0.3579, 0.9613], ["O", 0.2803, 0.4082, 0.7376], ["Zr", 0.3888, 0.0733, 0.9286], ["O", 0.0498, 0.207, 0.7127], ["O", 0.7609, 0.2386, 0.7959], ["O", 0.5582, 0.7097, 0.9129], ["Be", 0.6673, 0.5049, 0.6784], ["O", 0.7525, 0.0414, 0.7497], ["Zr", 0.4834, 0.4548, 0.731], ["O", 0.3157, 0.4391, 0.9118], ["Be", 0.4, 0.3995, 0.8835], ["Be", 0.5792, 0.2602, 0.8729], ["O", 0.7833, 0.484, 0.9147], ["O", 0.8662, 0.3608, 0.6943], ["O", 0.3138, 0.1547, 0.6607], ["Be", 0.3597, 0.1534, 0.8362], ["O", 0.7167, 0.381, 0.86], ["O", 0.2337, 0.5639, 0.8382], ["Be", 0.6049, 0.5661, 0.8377], ["O", 0.1172, 0.9692, 0.7187], ["Be", 0.3407, 0.5136, 0.8264], ["Be", 0.5253, 0.6513, 0.6765], ["O", 0.4155, 0.0658, 0.6983], ["O", 0.6437, 0.7991, 0.6622], ["O", 0.5684, 0.5178, 0.8747], ["Be", 0.3375, 0.7956, 0.7639], ["O", 0.1406, 0.4922, 0.7134], ["Be", 0.7122, 0.3353, 0.6976], ["Zr", 0.1574, 0.4614, 0.7637], ["O", 0.6251, 0.6175, 0.76], ["O", 0.1211, 0.0124, 0.9082], ["Zr", 0.1893, 0.22, 0.9294], ["O", 0.4767, 0.1409, 0.8515], ["O", 0.0044, 0.6381, 0.7112], ["O", 0.2338, 0.64, 0.895], ["Be", 0.1426, 0.7165, 0.6898], ["Zr", 0.5012, 0.0108, 0.73], ["Be", 0.3299, 0.7979, 0.8827], ["Zr", 0.8584, 0.1914, 0.7153], ["Be", 0.6123, 0.8602, 0.9033], ["O", 0.8479, 0.6646, 0.9594], ["O", 0.9546, 0.3241, 0.7532], ["O", 0.1224, 0.0595, 0.7799], ["Zr", 0.9588, 0.8317, 0.9286], ["Be", 0.896, 0.601, 0.7369], ["O", 0.5923, 0.9143, 0.8138], ["Be", 0.5144, 0.3482, 0.7931], ["Be", 0.0078, 0.4992, 0.6981], ["O", 0.7777, 0.6797, 0.8374], ["Be", 0.445, 0.2111, 0.6831], ["O", 0.9788, 0.3505, 0.8656], ["O", 0.3055, 0.3924, 0.8538], ["O", 0.2035, 0.0905, 0.8466], ["O", 0.5752, 0.9125, 0.7031], ["O", 0.4853, 0.8313, 0.7564], ["Be", 0.6971, 0.3288, 0.9221], ["Zr", 0.1738, 0.2012, 0.812], ["Be", 0.2162, 0.5297, 0.6785], ["O", 0.3264, 0.2308, 0.8956], ["O", 0.6271, 0.4758, 0.8098], ["O", 0.244, 0.4025, 0.7971], ["O", 0.1991, 0.3713, 0.6712], ["Zr", 0.9364, 0.8153, 0.696], ["O", 0.012, 0.9901, 0.6671], ["Zr", 0.5142, 0.9791, 0.8461], ["O", 0.7949, 0.1156, 0.9634], ["Be", 0.6731, 0.3705, 0.744], ["O", 0.7165, 0.3365, 0.9601], ["O", 0.3718, 0.6513, 0.6681], ["O", 0.5264, 0.0629, 0.9575], ["Zr", 0.1849, 0.4509, 0.8778], ["O", 0.7998, 0.0948, 0.6722], ["Be", 0.3141, 0.9234, 0.6814], ["O", 0.685, 0.4646, 0.7127], ["O", 0.3137, 0.1645, 0.9578], ["Zr", 0.7837, 0.6571, 0.7915], ["Be", 0.7067, 0.1785, 0.9507], ["Be", 0.2048, 0.0956, 0.8804], ["O", 0.0276, 0.7535, 0.7961], ["O", 0.0947, 0.5644, 0.6669], ["O", 0.9654, 0.1468, 0.8145], ["O", 0.6881, 0.8344, 0.9617], ["O", 0.2981, 0.7991, 0.7046], ["O", 0.7699, 0.2343, 0.9176], ["Be", 0.711, 0.9277, 0.6832], ["Zr", 0.7842, 0.0639, 0.7946], ["O", 0.5075, 0.629, 0.8239], ["Zr", 0.8521, 0.3538, 0.8349], ["O", 0.4081, 0.9001, 0.6576], ["O", 0.0561, 0.2341, 0.901], ["O", 0.3817, 0.2745, 0.7069], ["O", 0.298, 0.6381, 0.9569], ["Be", 0.8764, 0.3787, 0.775], ["O", 0.1634, 0.8528, 0.9578], ["O", 0.0175, 0.7117, 0.906], ["O", 0.6163, 0.3191, 0.6685], ["O", 0.9077, 0.748, 0.745], ["O", 0.8157, 0.6472, 0.6677], ["O", 0.7976, 0.7383, 0.8993], ["O", 0.7641, 0.9765, 0.9121], ["O", 0.7381, 0.8352, 0.7893], ["O", 0.8207, 0.4792, 0.7609], ["O", 0.6626, 0.2211, 0.7269], ["Be", 0.3305, 0.5067, 0.9464], ["O", 0.3177, 0.9267, 0.7609], ["O", 0.998, 0.5394, 0.9569], ["O", 0.4852, 0.5548, 0.9608], ["O", 0.971, 0.5777, 0.8478], ["O", 0.3036, 0.8329, 0.8464], ["O", 0.9698, 0.0051, 0.9566], ["O", 0.5506, 0.2277, 0.9066], ["O", 0.8011, 0.8832, 0.7086], ["Be", 0.8005, 0.9861, 0.9486], ["Zr", 0.117, 0.8984, 0.7625], ["Be", 0.6324, 0.6499, 0.8951], ["Be", 0.8468, 0.5221, 0.9472], ["Be", 0.5975, 0.7734, 0.8098], ["Zr", 0.6449, 0.8019, 0.7414], ["O", 0.2272, 0.6604, 0.778], ["O", 0.9987, 0.4624, 0.8003], ["Be", 0.5815, 0.6983, 0.9461], ["Zr", 0.1785, 0.1415, 0.6936], ["O", 0.5122, 0.8812, 0.8822], ["Zr", 0.168, 0.6963, 0.9332], ["Zr", 0.8332, 0.5933, 0.8761], ["O", 0.5377, 0.5177, 0.666], ["O", 0.534, 0.3377, 0.7597], ["O", 0.1465, 0.8369, 0.6687], ["O", 0.3122, 0.8891, 0.9087], ["Be", 0.4212, 0.8066, 0.6836], ["O", 0.5282, 0.6451, 0.712], ["Be", 0.1703, 0.3685, 0.709], ["O", 0.7349, 0.1334, 0.8523], ["O", 0.3805, 0.2403, 0.8088], ["Zr", 0.1376, 0.6663, 0.8206]]}, "structure_after_r2scan": {"lattice_angstrom": [[9.567, 5.524, 0.0], [-9.567, 5.524, 0.0], [0.0, 0.0, 44.845]], "sites_fractional": [["Ga", 0.0111, 0.5059, 0.6281], ["Ga", 0.1683, 0.8335, 0.6267], ["Ga", 0.0011, 0.9972, 0.6254], ["Ga", 0.1715, 0.337, 0.629], ["Ga", 0.3435, 0.6726, 0.626], ["Ga", 0.3304, 0.1648, 0.6207], ["Ga", 0.503, 0.4967, 0.6254], ["Ga", 0.667, 0.8264, 0.6225], ["Ga", 0.4919, 0.9889, 0.6233], ["Ga", 0.6611, 0.3254, 0.6274], ["Ga", 0.8317, 0.663, 0.6256], ["Ga", 0.8281, 0.1536, 0.6312], ["N", 0.1737, 0.6697, 0.6115], ["N", 0.3292, 0.9974, 0.6092], ["N", 0.1621, 0.1692, 0.6112], ["N", 0.3355, 0.499, 0.6122], ["N", 0.5043, 0.8304, 0.6087], ["N", 0.5023, 0.3318, 0.6104], ["N", 0.6685, 0.6606, 0.6095], ["N", 0.8351, 0.9981, 0.6118], ["N", 0.6655, 0.1605, 0.6141], ["N", 0.8355, 0.494, 0.6141], ["N", 0.9992, 0.8294, 0.6117], ["N", 0.9972, 0.3288, 0.6159], ["Ga", 0.1681, 0.6677, 0.5682], ["Ga", 0.3321, 0.9986, 0.5668], ["Ga", 0.165, 0.1677, 0.5677], ["Ga", 0.3334, 0.4998, 0.5685], ["Ga", 0.4998, 0.8322, 0.5665], ["Ga", 0.5013, 0.3343, 0.5673], ["Ga", 0.6669, 0.6657, 0.567], ["Ga", 0.8338, 0.0007, 0.5682], ["Ga", 0.6673, 0.1661, 0.569], ["Ga", 0.8339, 0.4991, 0.569], ["Ga", 0.0001, 0.8327, 0.5681], ["Ga", 0.9994, 0.3322, 0.5699], ["N", 0.0, 0.5, 0.5535], ["N", 0.1667, 0.8333, 0.5535], ["N", 0.0, 0.0, 0.5535], ["N", 0.1667, 0.3333, 0.5535], ["N", 0.3333, 0.6667, 0.5535], ["N", 0.3333, 0.1667, 0.5535], ["N", 0.5, 0.5, 0.5535], ["N", 0.6667, 0.8333, 0.5535], ["N", 0.5, 0.0, 0.5535], ["N", 0.6667, 0.3333, 0.5535], ["N", 0.8333, 0.6667, 0.5535], ["N", 0.8333, 0.1667, 0.5535], ["Ga", 0.0, 0.5, 0.5098], ["Ga", 0.1667, 0.8333, 0.5098], ["Ga", 0.0, 0.0, 0.5098], ["Ga", 0.1667, 0.3333, 0.5098], ["Ga", 0.3333, 0.6667, 0.5098], ["Ga", 0.3333, 0.1667, 0.5098], ["Ga", 0.5, 0.5, 0.5098], ["Ga", 0.6667, 0.8333, 0.5098], ["Ga", 0.5, 0.0, 0.5098], ["Ga", 0.6667, 0.3333, 0.5098], ["Ga", 0.8333, 0.6667, 0.5098], ["Ga", 0.8333, 0.1667, 0.5098], ["N", 0.1667, 0.6667, 0.4955], ["N", 0.3333, 1.0, 0.4955], ["N", 0.1667, 0.1667, 0.4955], ["N", 0.3333, 0.5, 0.4955], ["N", 0.5, 0.8333, 0.4955], ["N", 0.5, 0.3333, 0.4955], ["N", 0.6667, 0.6667, 0.4955], ["N", 0.8333, 1.0, 0.4955], ["N", 0.6667, 0.1667, 0.4955], ["N", 0.8333, 0.5, 0.4955], ["N", 0.0, 0.8333, 0.4955], ["N", 1.0, 0.3333, 0.4955], ["Ga", 0.1667, 0.6667, 0.4519], ["Ga", 0.3333, 1.0, 0.4519], ["Ga", 0.1667, 0.1667, 0.4519], ["Ga", 0.3333, 0.5, 0.4519], ["Ga", 0.5, 0.8333, 0.4519], ["Ga", 0.5, 0.3333, 0.4519], ["Ga", 0.6667, 0.6667, 0.4519], ["Ga", 0.8333, 1.0, 0.4519], ["Ga", 0.6667, 0.1667, 0.4519], ["Ga", 0.8333, 0.5, 0.4519], ["Ga", 0.0, 0.8333, 0.4519], ["Ga", 1.0, 0.3333, 0.4519], ["N", 0.0, 0.5, 0.4376], ["N", 0.1667, 0.8333, 0.4376], ["N", 0.0, 0.0, 0.4376], ["N", 0.1667, 0.3333, 0.4376], ["N", 0.3333, 0.6667, 0.4376], ["N", 0.3333, 0.1667, 0.4376], ["N", 0.5, 0.5, 0.4376], ["N", 0.6667, 0.8333, 0.4376], ["N", 0.5, 0.0, 0.4376], ["N", 0.6667, 0.3333, 0.4376], ["N", 0.8333, 0.6667, 0.4376], ["N", 0.8333, 0.1667, 0.4376], ["Ga", 0.0, 0.5, 0.394], ["Ga", 0.1667, 0.8333, 0.394], ["Ga", 0.0, 0.0, 0.394], ["Ga", 0.1667, 0.3333, 0.394], ["Ga", 0.3333, 0.6667, 0.394], ["Ga", 0.3333, 0.1667, 0.394], ["Ga", 0.5, 0.5, 0.394], ["Ga", 0.6667, 0.8333, 0.394], ["Ga", 0.5, 0.0, 0.394], ["Ga", 0.6667, 0.3333, 0.394], ["Ga", 0.8333, 0.6667, 0.394], ["Ga", 0.8333, 0.1667, 0.394], ["N", 0.1667, 0.6667, 0.3797], ["N", 0.3333, 1.0, 0.3797], ["N", 0.1667, 0.1667, 0.3797], ["N", 0.3333, 0.5, 0.3797], ["N", 0.5, 0.8333, 0.3797], ["N", 0.5, 0.3333, 0.3797], ["N", 0.6667, 0.6667, 0.3797], ["N", 0.8333, 1.0, 0.3797], ["N", 0.6667, 0.1667, 0.3797], ["N", 0.8333, 0.5, 0.3797], ["N", 0.0, 0.8333, 0.3797], ["N", 1.0, 0.3333, 0.3797], ["H", 0.3333, 1.0, 0.357], ["H", 0.1667, 0.1667, 0.357], ["H", 0.3333, 0.5, 0.357], ["H", 0.5, 0.8333, 0.357], ["H", 0.6667, 0.6667, 0.357], ["H", 0.6667, 0.1667, 0.357], ["H", 0.8333, 0.5, 0.357], ["H", 0.0, 0.8333, 0.357], ["H", 1.0, 0.3333, 0.357], ["Ga", 0.9954, 0.5055, 0.9977], ["Ga", 0.1715, 0.8408, 0.0004], ["Ga", 0.9964, 0.0018, 0.9995], ["Ga", 0.1669, 0.337, 0.0012], ["Ga", 0.3273, 0.6629, 0.9986], ["Ga", 0.3292, 0.169, 0.999], ["Ga", 0.4972, 0.5061, 0.9995], ["Ga", 0.667, 0.8341, 0.0021], ["Ga", 0.5022, 0.0039, 0.9995], ["Ga", 0.6668, 0.3315, 0.9992], ["Ga", 0.8337, 0.6708, 0.9992], ["Ga", 0.8307, 0.1641, 0.0023], ["N", 0.1645, 0.6689, 0.0136], ["N", 0.3374, 0.0073, 0.0143], ["N", 0.1632, 0.1669, 0.0141], ["N", 0.3315, 0.5029, 0.0155], ["N", 0.4955, 0.8324, 0.0128], ["N", 0.4987, 0.3366, 0.0119], ["N", 0.667, 0.6667, 0.0147], ["N", 0.8335, 0.9991, 0.0162], ["N", 0.6652, 0.1666, 0.0158], ["N", 0.8303, 0.5022, 0.0136], ["N", 0.0023, 0.8378, 0.0134], ["N", 0.9981, 0.3383, 0.0127], ["Ga", 0.1664, 0.6666, 0.0573], ["Ga", 0.3344, 0.0014, 0.0577], ["Ga", 0.1661, 0.1662, 0.0577], ["Ga", 0.3335, 0.501, 0.0582], ["Ga", 0.4986, 0.8331, 0.0573], ["Ga", 0.5, 0.3339, 0.0568], ["Ga", 0.667, 0.6661, 0.0579], ["Ga", 0.8338, 0.9998, 0.0588], ["Ga", 0.6659, 0.1665, 0.0584], ["Ga", 0.833, 0.5003, 0.0572], ["Ga", 0.0002, 0.834, 0.0574], ["Ga", 0.9999, 0.3349, 0.0573], ["N", 0.0, 0.5, 0.0722], ["N", 0.1667, 0.8333, 0.0722], ["N", 0.0, 0.0, 0.0722], ["N", 0.1667, 0.3333, 0.0722], ["N", 0.3333, 0.6667, 0.0722], ["N", 0.3333, 0.1667, 0.0722], ["N", 0.5, 0.5, 0.0722], ["N", 0.6667, 0.8333, 0.0722], ["N", 0.5, 0.0, 0.0722], ["N", 0.6667, 0.3333, 0.0722], ["N", 0.8333, 0.6667, 0.0722], ["N", 0.8333, 0.1667, 0.0722], ["Ga", 0.0, 0.5, 0.1158], ["Ga", 0.1667, 0.8333, 0.1158], ["Ga", 0.0, 0.0, 0.1158], ["Ga", 0.1667, 0.3333, 0.1158], ["Ga", 0.3333, 0.6667, 0.1158], ["Ga", 0.3333, 0.1667, 0.1158], ["Ga", 0.5, 0.5, 0.1158], ["Ga", 0.6667, 0.8333, 0.1158], ["Ga", 0.5, 0.0, 0.1158], ["Ga", 0.6667, 0.3333, 0.1158], ["Ga", 0.8333, 0.6667, 0.1158], ["Ga", 0.8333, 0.1667, 0.1158], ["N", 0.1667, 0.6667, 0.1301], ["N", 0.3333, 1.0, 0.1301], ["N", 0.1667, 0.1667, 0.1301], ["N", 0.3333, 0.5, 0.1301], ["N", 0.5, 0.8333, 0.1301], ["N", 0.5, 0.3333, 0.1301], ["N", 0.6667, 0.6667, 0.1301], ["N", 0.8333, 1.0, 0.1301], ["N", 0.6667, 0.1667, 0.1301], ["N", 0.8333, 0.5, 0.1301], ["N", 0.0, 0.8333, 0.1301], ["N", 1.0, 0.3333, 0.1301], ["Ga", 0.1667, 0.6667, 0.1737], ["Ga", 0.3333, 1.0, 0.1737], ["Ga", 0.1667, 0.1667, 0.1737], ["Ga", 0.3333, 0.5, 0.1737], ["Ga", 0.5, 0.8333, 0.1737], ["Ga", 0.5, 0.3333, 0.1737], ["Ga", 0.6667, 0.6667, 0.1737], ["Ga", 0.8333, 1.0, 0.1737], ["Ga", 0.6667, 0.1667, 0.1737], ["Ga", 0.8333, 0.5, 0.1737], ["Ga", 0.0, 0.8333, 0.1737], ["Ga", 1.0, 0.3333, 0.1737], ["N", 0.0, 0.5, 0.188], ["N", 0.1667, 0.8333, 0.188], ["N", 0.0, 0.0, 0.188], ["N", 0.1667, 0.3333, 0.188], ["N", 0.3333, 0.6667, 0.188], ["N", 0.3333, 0.1667, 0.188], ["N", 0.5, 0.5, 0.188], ["N", 0.6667, 0.8333, 0.188], ["N", 0.5, 0.0, 0.188], ["N", 0.6667, 0.3333, 0.188], ["N", 0.8333, 0.6667, 0.188], ["N", 0.8333, 0.1667, 0.188], ["Ga", 0.0, 0.5, 0.2317], ["Ga", 0.1667, 0.8333, 0.2317], ["Ga", 0.0, 0.0, 0.2317], ["Ga", 0.1667, 0.3333, 0.2317], ["Ga", 0.3333, 0.6667, 0.2317], ["Ga", 0.3333, 0.1667, 0.2317], ["Ga", 0.5, 0.5, 0.2317], ["Ga", 0.6667, 0.8333, 0.2317], ["Ga", 0.5, 0.0, 0.2317], ["Ga", 0.6667, 0.3333, 0.2317], ["Ga", 0.8333, 0.6667, 0.2317], ["Ga", 0.8333, 0.1667, 0.2317], ["N", 0.1667, 0.6667, 0.2459], ["N", 0.3333, 1.0, 0.2459], ["N", 0.1667, 0.1667, 0.2459], ["N", 0.3333, 0.5, 0.2459], ["N", 0.5, 0.8333, 0.2459], ["N", 0.5, 0.3333, 0.2459], ["N", 0.6667, 0.6667, 0.2459], ["N", 0.8333, 1.0, 0.2459], ["N", 0.6667, 0.1667, 0.2459], ["N", 0.8333, 0.5, 0.2459], ["N", 0.0, 0.8333, 0.2459], ["N", 1.0, 0.3333, 0.2459], ["H", 0.3333, 1.0, 0.2687], ["H", 0.1667, 0.1667, 0.2687], ["H", 0.3333, 0.5, 0.2687], ["H", 0.5, 0.8333, 0.2687], ["H", 0.6667, 0.6667, 0.2687], ["H", 0.6667, 0.1667, 0.2687], ["H", 0.8333, 0.5, 0.2687], ["H", 0.0, 0.8333, 0.2687], ["H", 1.0, 0.3333, 0.2687], ["Zr", 0.8319, 0.1446, 0.8887], ["O", 0.201, 0.3511, 0.961], ["O", 0.277, 0.406, 0.7372], ["Zr", 0.382, 0.0524, 0.9317], ["O", 0.0474, 0.205, 0.7127], ["O", 0.7515, 0.2344, 0.7943], ["O", 0.5489, 0.7046, 0.913], ["Be", 0.6696, 0.5057, 0.6785], ["O", 0.7442, 0.0377, 0.7517], ["Zr", 0.4774, 0.4534, 0.7313], ["O", 0.3015, 0.4345, 0.9108], ["Be", 0.3792, 0.3869, 0.8819], ["Be", 0.5602, 0.2474, 0.8754], ["O", 0.7691, 0.4763, 0.9163], ["O", 0.8652, 0.3544, 0.6946], ["O", 0.314, 0.1567, 0.6606], ["Be", 0.3492, 0.1396, 0.8359], ["O", 0.6988, 0.366, 0.8614], ["O", 0.2159, 0.5514, 0.8381], ["Be", 0.5873, 0.5508, 0.8365], ["O", 0.113, 0.9655, 0.7185], ["Be", 0.3211, 0.4983, 0.826], ["Be", 0.5263, 0.6512, 0.6768], ["O", 0.4103, 0.0638, 0.6983], ["O", 0.6434, 0.7987, 0.6623], ["O", 0.5447, 0.5017, 0.8733], ["Be", 0.3319, 0.7901, 0.7646], ["O", 0.1388, 0.4908, 0.7134], ["Be", 0.7137, 0.3328, 0.698], ["Zr", 0.1496, 0.4557, 0.7631], ["O", 0.6163, 0.6107, 0.7605], ["O", 0.0987, 0.0029, 0.9061], ["Zr", 0.178, 0.2124, 0.9285], ["O", 0.464, 0.1284, 0.853], ["O", 0.9977, 0.6334, 0.7109], ["O", 0.1991, 0.6263, 0.8942], ["Be", 0.137, 0.7143, 0.69], ["Zr", 0.4917, 0.0045, 0.7302], ["Be", 0.2682, 0.7756, 0.88], ["Zr", 0.8522, 0.1818, 0.7161], ["Be", 0.6296, 0.8597, 0.9055], ["O", 0.8502, 0.6882, 0.958], ["O", 0.9484, 0.3226, 0.7524], ["O", 0.115, 0.0471, 0.7793], ["Zr", 0.9231, 0.8432, 0.9246], ["Be", 0.8645, 0.5832, 0.733], ["O", 0.5686, 0.8962, 0.8157], ["Be", 0.5038, 0.3346, 0.7925], ["Be", 0.0046, 0.4957, 0.6983], ["O", 0.761, 0.6644, 0.8367], ["Be", 0.4446, 0.2108, 0.683], ["O", 0.9579, 0.3322, 0.8642], ["O", 0.281, 0.3763, 0.8529], ["O", 0.1921, 0.0751, 0.8458], ["O", 0.572, 0.9127, 0.703], ["O", 0.4778, 0.824, 0.756], ["Be", 0.6846, 0.3214, 0.9253], ["Zr", 0.1626, 0.1882, 0.8117], ["Be", 0.2151, 0.5299, 0.6786], ["O", 0.3087, 0.224, 0.894], ["O", 0.6152, 0.4611, 0.8094], ["O", 0.2285, 0.3892, 0.7965], ["O", 0.1975, 0.3712, 0.6713], ["Zr", 0.9308, 0.8163, 0.6961], ["O", 0.0124, 0.9932, 0.6671], ["Zr", 0.5032, 0.9661, 0.8496], ["O", 0.794, 0.1129, 0.9632], ["Be", 0.6645, 0.3591, 0.7448], ["O", 0.6876, 0.2972, 0.9604], ["O", 0.3712, 0.6508, 0.6683], ["O", 0.5186, 0.0313, 0.9575], ["Zr", 0.1626, 0.4366, 0.8776], ["O", 0.797, 0.0932, 0.672], ["Be", 0.3108, 0.9213, 0.6811], ["O", 0.6987, 0.4723, 0.7131], ["O", 0.3034, 0.1536, 0.9571], ["Zr", 0.7723, 0.644, 0.7914], ["Be", 0.6925, 0.1592, 0.9502], ["Be", 0.1933, 0.0867, 0.8794], ["O", 0.0122, 0.7406, 0.7952], ["O", 0.0927, 0.5627, 0.667], ["O", 0.9533, 0.1286, 0.8137], ["O", 0.6849, 0.8318, 0.9611], ["O", 0.2949, 0.7979, 0.7043], ["O", 0.7504, 0.2132, 0.9159], ["Be", 0.7073, 0.9275, 0.6832], ["Zr", 0.7653, 0.0513, 0.7977], ["O", 0.489, 0.6121, 0.8231], ["Zr", 0.8322, 0.3432, 0.8339], ["O", 0.4063, 0.8993, 0.6575], ["O", 0.0382, 0.2298, 0.9021], ["O", 0.3829, 0.2759, 0.7066], ["O", 0.292, 0.6297, 0.9568], ["Be", 0.8665, 0.3721, 0.7744], ["O", 0.212, 0.8654, 0.9597], ["O", 0.992, 0.7041, 0.9121], ["O", 0.6173, 0.3202, 0.6691], ["O", 0.8928, 0.7414, 0.7428], ["O", 0.815, 0.6494, 0.6674], ["O", 0.7715, 0.7213, 0.8952], ["O", 0.7917, 0.9635, 0.9132], ["O", 0.7211, 0.8261, 0.79], ["O", 0.8095, 0.473, 0.7612], ["O", 0.6564, 0.2178, 0.7268], ["Be", 0.324, 0.4986, 0.946], ["O", 0.3095, 0.9192, 0.7605], ["O", 0.9947, 0.5502, 0.9569], ["O", 0.4801, 0.5489, 0.9603], ["O", 0.9569, 0.5699, 0.8487], ["O", 0.2889, 0.8186, 0.8465], ["O", 0.9689, 0.0074, 0.9575], ["O", 0.5335, 0.2191, 0.9092], ["O", 0.7991, 0.8905, 0.7089], ["Be", 0.8067, 0.9886, 0.9503], ["Zr", 0.1059, 0.8858, 0.7615], ["Be", 0.6068, 0.6331, 0.8934], ["Be", 0.8836, 0.5825, 0.9384], ["Be", 0.5787, 0.7596, 0.8101], ["Zr", 0.6431, 0.8014, 0.7422], ["O", 0.2188, 0.6536, 0.7779], ["O", 0.9857, 0.4551, 0.8004], ["Be", 0.5734, 0.6932, 0.9463], ["Zr", 0.1786, 0.1406, 0.6938], ["O", 0.559, 0.9185, 0.8859], ["Zr", 0.1695, 0.6965, 0.9347], ["Zr", 0.8117, 0.5754, 0.8758], ["O", 0.539, 0.5175, 0.6662], ["O", 0.524, 0.3292, 0.7589], ["O", 0.1444, 0.836, 0.6686], ["O", 0.3009, 0.8825, 0.9052], ["Be", 0.4187, 0.8058, 0.6835], ["O", 0.5303, 0.6451, 0.712], ["Be", 0.1657, 0.3657, 0.7085], ["O", 0.7288, 0.1242, 0.847], ["O", 0.3712, 0.2271, 0.8085], ["Zr", 0.1199, 0.652, 0.8197]]}, "definitions": "The barrier for holes is the channel's valence edge less the insulator's, and that for electrons is the insulator's conduction edge less the channel's. By our own rule, the glass's valence edge passes over one filled level for every 20 anions, which in oxides usually puts it 0.2 to 0.7 eV under the highest, and with nitrogen can put it further. Its conduction edge passes over up to as many empty levels that are spread over fewer than ten atoms.", "run_times": ["r²SCAN and HSE06 on the channel's crystal (4 atoms): 11 s on 16 vCPUs (Intel Xeon).", "melt, quench and vibrations of the glass with PET-MAD, 6 runs (120 atoms): 2,564 to 3,360 s each on 4 vCPUs (AMD EPYC).", "r²SCAN relaxation of the glass in the DFT code, 6 runs (120 atoms): 174 to 343 s each on 16 vCPUs (AMD EPYC, Intel Xeon).", "levels of the glass in the DFT code, once with HSE06 and twice with dielectric-dependent PBE0, 6 runs (120 atoms): 174 to 747 s each on 16 vCPUs (AMD EPYC, Intel Xeon).", "melt and quench of the insulator on the channel with PET-MAD, 10 runs (304 atoms): 1,406 to 2,972 s each on 16 vCPUs (AMD EPYC).", "r²SCAN relaxation of the stack in the DFT code, 10 runs (394 atoms): 328 to 767 s each on 16 vCPUs (AMD EPYC, Intel Xeon)."]}